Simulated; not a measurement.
{"material": "amorphous SiO₂/largely crystalline HfO₂ with an oxide layer of 75% Ga and 25% Sc", "family": "dipole layers between amorphous silica and largely crystalline hafnia", "design": {"dopant": "Sc", "codopant": "Ga", "share": 75}, "added_cations_1e14_per_cm2": {"Ga": 5.44, "Sc": 1.81}, "method": "Learned potentials made this structure. NEP89 quenched the two films, and PET-MAD relaxed them, and then, with every mass set to 25 u, melted the middle of the stack at 5000 K, held it at 3200 K for 4.5 ps, cooled it to 1400 K in 9 ps and then to 100 K, and relaxed it. r²SCAN at 500 eV (PAW, Γ point, dipole correction) then relaxed it for up to 12 steps, towards 0.12 eV/Å. Atoms tagged 0 stayed where the potentials put them, and those tagged 2 moved as one body. The undoped stacks' and crystalline oxides' values were calculated beforehand in the DFT code, with the same PAW files. A threshold shift is the vacuum step of a blank, which is the same stack with a layer of HfO₂, less this stack's.", "check_against_measurements": "This method missed its check: for six elements, differences between mean shifts were 0.32 V off, where 0.25 was allowed and predicting no change gives 0.44. That supports a large change's direction, and not its size. The other quantities are unchecked. No measured shift was compared for Ga. Measured with Sc alone, in other stacks: −0.05 V for a whole film of its oxide, with fixed charge taken out (Adachi et al., ECS Transactions 11(4), 157, 2007).", "limits": "There is no silicon channel, gate metal or fixed charge, and the layer was put at the interface by hand. The potentials have no explicit long-range electrostatics. PET-MAD's energies favour large dipoles more than r²SCAN's do, so it probably exaggerates differences between layers. The slab's free faces can set its gap. The melt's height is fixed by an assumed volume for each oxide, which the added thickness mostly repeats.", "note": "This is one small glass. Its step scatters from glass to glass by 0.6 to 1.2 V, depending on the layer, so only the mean of many is a prediction. A state's shares are as the DFT code divides it among the atoms, and another division would give other shares.", "zero_of_the_shifts": "The blank only adds HfO₂ to HfO₂, which should shift nothing, yet its vacuum step lies 0.26 ± 0.05 V from that of the stack with no layer, for an unknown cause. So the zero of these shifts is unsure by about that much, and those from the blank were mostly more negative than the measured ones.", "threshold_shift_of_all_cells_V": {"mean": 0.043, "standard_error": 0.068, "cells": 127, "mean_from_the_stack_with_no_layer": 0.308}, "r2SCAN": {"vacuum_step_hafnia_less_silica_eV": -1.152, "slab_gap_eV": 4.193, "highest_filled_state_shares": {"O": 0.94, "Si": 0.02, "Hf": 0.01, "Ga": 0.02, "Sc": 0.01}, "lowest_empty_state_shares": {"O": 0.56, "Si": 0.04, "Hf": 0.06, "Ga": 0.27, "Sc": 0.07}, "threshold_shift_V": -0.276, "largest_force_left_eV_per_angstrom": 0.107, "dopants": {"Ga": {"effective_coordination_number": 3.97, "oxygen_bond_angstrom": 1.859, "share_of_its_oxygens_on_Si": 0.37, "share_of_its_oxygens_on_Hf": 0.42}, "Sc": {"effective_coordination_number": 4.13, "oxygen_bond_angstrom": 2.02, "share_of_its_oxygens_on_Si": 0.6, "share_of_its_oxygens_on_Hf": 0.3}}, "Si_O_Si_bridges": 43, "oxygens_on_one_Si": 10, "O_O_bonds": 0}, "structure_from_the_learned_potentials": {"cell_angstrom": [10.5, 10.5, 29.0], "elements": "O Si Si Si O O O Si O O O Si Si O Si O Si Si Si O Si O O Si O O O Si Si O O O O O Si O O Si O O Si O O O O Si O O Si O O O O Si O Si O O O Si Si O O Si O O O O O O O O O O O O O O O Hf O O O Hf O O O Hf O O Hf O Hf O O O O Hf O O O Hf O O Hf O O Hf Hf Hf O O O Hf O Hf O O O O O Hf Hf Hf Hf O O O Hf Hf O O Hf O O O Hf Hf Hf O Hf O O O O O Ga Sc Sc O O O O O O Ga O Ga Ga Ga O Ga O O", "tags": "00111100000110111001000110100110001110100111110011010100111110001101111012212111111212121221211121122221122121122121221212122111122212221121222111111111111111111111", "positions_angstrom": [[3.377, 3.662, 6.077], [4.443, 4.417, 7.061], [7.093, 6.458, 9.298], [4.74, 5.134, 14.479], [10.328, 0.273, 14.144], [2.242, 7.972, 15.198], [4.053, 10.207, 8.525], [3.452, 9.07, 7.523], [10.32, 10.194, 5.89], [0.429, 7.787, 7.174], [9.6, 4.135, 7.388], [3.054, 9.923, 12.262], [4.808, 0.3, 9.79], [0.727, 4.237, 5.433], [6.023, 4.611, 11.708], [4.619, 1.886, 9.879], [0.819, 8.114, 11.562], [1.226, 7.245, 8.522], [0.24, 4.218, 8.507], [4.574, 4.056, 11.301], [5.361, 7.169, 7.005], [0.87, 9.965, 8.345], [9.397, 2.346, 5.4], [8.824, 0.497, 14.698], [0.738, 1.259, 10.192], [4.699, 8.564, 6.618], [7.811, 1.253, 11.278], [9.644, 3.925, 5.801], [10.428, 0.563, 9.02], [1.617, 9.53, 11.636], [6.368, 0.006, 9.493], [4.219, 6.012, 6.938], [7.773, 5.666, 8.033], [6.551, 6.678, 6.013], [0.888, 2.727, 10.815], [7.124, 3.467, 11.957], [10.356, 3.699, 9.993], [0.819, 9.331, 6.845], [3.419, 1.489, 18.049], [2.749, 7.837, 8.36], [1.814, 3.294, 6.28], [8.224, 7.215, 10.165], [0.521, 2.631, 12.396], [2.796, 0.707, 13.269], [6.416, 5.527, 10.451], [2.716, 7.451, 13.744], [6.019, 4.172, 6.668], [0.948, 5.666, 8.618], [7.699, 10.426, 10.396], [5.708, 1.497, 13.135], [9.992, 1.498, 7.767], [9.801, 8.251, 12.03], [1.41, 1.772, 5.869], [3.904, 3.303, 10.035], [2.364, 9.515, 6.394], [7.235, 5.285, 6.523], [1.558, 7.121, 12.639], [2.378, 3.234, 10.549], [0.788, 7.678, 10.017], [7.091, 1.948, 12.525], [8.267, 7.885, 11.691], [4.112, 3.984, 8.585], [5.928, 7.349, 8.533], [10.37, 1.303, 6.186], [7.606, 7.145, 12.923], [9.069, 10.338, 9.547], [1.483, 3.366, 7.878], [7.742, 9.807, 14.504], [4.177, 10.211, 11.148], [7.455, 9.253, 11.447], [3.568, 6.092, 13.966], [8.346, 4.826, 5.407], [6.963, 9.569, 17.618], [3.45, 5.388, 21.783], [10.449, 0.137, 21.78], [8.629, 9.322, 19.586], [6.949, 7.915, 21.593], [5.159, 4.102, 19.566], [6.904, 1.54, 18.115], [3.465, 8.131, 19.477], [5.152, 6.778, 19.821], [1.711, 1.534, 19.971], [3.447, 6.834, 17.771], [10.45, 3.914, 23.169], [2.414, 1.855, 15.531], [8.698, 2.62, 23.54], [8.722, 4.093, 19.712], [1.7, 1.25, 22.062], [10.496, 9.597, 17.923], [5.199, 7.872, 23.548], [3.45, 3.912, 23.165], [4.112, 3.627, 14.702], [5.201, 1.249, 22.063], [5.556, 5.489, 15.815], [1.823, 6.771, 19.895], [8.751, 1.558, 19.888], [3.448, 2.661, 21.579], [8.758, 0.369, 18.131], [5.154, 1.567, 19.937], [1.704, 5.06, 23.599], [3.45, 0.134, 21.777], [8.7, 6.506, 22.08], [1.699, 2.62, 23.533], [10.383, 4.26, 17.827], [1.667, 5.554, 18.192], [8.7, 10.316, 23.596], [10.45, 5.39, 21.787], [6.934, 8.201, 19.401], [10.449, 9.169, 23.175], [1.668, 0.266, 18.351], [5.873, 5.164, 13.272], [5.2, 2.619, 23.535], [10.442, 2.665, 21.581], [8.659, 5.557, 18.23], [5.2, 5.059, 23.598], [10.409, 8.219, 19.457], [10.441, 7.916, 21.594], [8.697, 7.873, 23.555], [1.739, 9.312, 19.758], [6.948, 2.663, 21.58], [8.963, 4.89, 13.48], [8.699, 1.253, 22.065], [6.956, 2.974, 19.484], [5.202, 6.501, 22.076], [6.951, 3.912, 23.168], [8.671, 6.822, 19.911], [5.185, 9.342, 19.528], [1.607, 5.033, 16.072], [5.21, 0.397, 18.159], [3.45, 9.168, 23.172], [6.952, 5.388, 21.785], [1.701, 10.315, 23.593], [10.435, 2.928, 19.481], [5.199, 10.315, 23.594], [1.697, 7.873, 23.547], [8.702, 5.061, 23.6], [5.338, 5.494, 18.007], [3.478, 2.917, 19.476], [6.95, 9.167, 23.174], [1.725, 4.073, 19.579], [1.7, 6.502, 22.076], [6.951, 0.135, 21.78], [3.448, 7.913, 21.591], [6.962, 6.822, 17.948], [0.001, 6.763, 18.068], [3.318, 9.464, 17.708], [10.329, 4.492, 15.915], [7.67, 5.922, 14.412], [4.321, 1.499, 14.53], [8.73, 0.927, 16.219], [6.996, 4.314, 17.901], [0.056, 2.985, 14.908], [8.868, 5.58, 16.094], [3.497, 4.189, 17.662], [3.622, 8.648, 13.088], [9.581, 3.273, 13.375], [5.267, 8.2, 15.65], [1.179, 1.473, 14.185], [3.615, 8.193, 16.353], [6.428, 9.567, 15.75], [0.08, 1.57, 18.03], [2.759, 3.588, 16.04], [5.225, 0.532, 16.013], [8.283, 1.868, 13.711]]}, "structure_after_r2SCAN": {"cell_angstrom": [10.5, 10.5, 29.0], "elements": "O Si Si Si O O O Si O O O Si Si O Si O Si Si Si O Si O O Si O O O Si Si O O O O O Si O O Si O O Si O O O O Si O O Si O O O O Si O Si O O O Si Si O O Si O O O O O O O O O O O O O O O Hf O O O Hf O O O Hf O O Hf O Hf O O O O Hf O O O Hf O O Hf O O Hf Hf Hf O O O Hf O Hf O O O O O Hf Hf Hf Hf O O O Hf Hf O O Hf O O O Hf Hf Hf O Hf O O O O O Ga Sc Sc O O O O O O Ga O Ga Ga Ga O Ga O O", "tags": "00111100000110111001000110100110001110100111110011010100111110001101111012212111111212121221211121122221122121122121221212122111122212221121222111111111111111111111", "positions_angstrom": [[3.377, 3.662, 6.077], [4.443, 4.417, 7.061], [7.127, 6.512, 9.274], [4.907, 5.338, 14.365], [10.548, 0.465, 14.046], [2.374, 8.107, 15.199], [4.053, 10.207, 8.525], [3.452, 9.07, 7.523], [10.32, 10.194, 5.89], [0.429, 7.787, 7.174], [9.6, 4.135, 7.388], [3.148, 10.036, 12.211], [4.872, 0.316, 9.737], [0.727, 4.237, 5.433], [6.08, 4.664, 11.628], [4.708, 1.901, 9.844], [0.875, 8.231, 11.539], [1.226, 7.245, 8.522], [0.24, 4.218, 8.507], [4.628, 4.062, 11.282], [5.361, 7.169, 7.005], [0.87, 9.965, 8.345], [9.397, 2.346, 5.4], [9.034, 0.698, 14.543], [0.683, 1.264, 10.223], [4.699, 8.564, 6.618], [7.899, 1.344, 11.099], [9.644, 3.925, 5.801], [10.428, 0.563, 9.02], [1.725, 9.618, 11.563], [6.415, 0.029, 9.37], [4.219, 6.012, 6.938], [7.773, 5.666, 8.033], [6.551, 6.678, 6.013], [0.934, 2.741, 10.786], [7.229, 3.564, 11.804], [10.382, 3.71, 9.998], [0.819, 9.331, 6.845], [3.723, 1.947, 17.831], [2.749, 7.837, 8.36], [1.814, 3.294, 6.28], [8.249, 7.29, 10.138], [0.644, 2.756, 12.379], [2.934, 0.876, 13.153], [6.412, 5.604, 10.397], [2.787, 7.586, 13.728], [6.019, 4.172, 6.668], [0.948, 5.666, 8.618], [7.724, 10.472, 10.297], [5.862, 1.606, 12.994], [9.992, 1.498, 7.767], [9.846, 8.442, 11.949], [1.41, 1.772, 5.869], [3.961, 3.294, 10.023], [2.364, 9.515, 6.394], [7.235, 5.285, 6.523], [1.587, 7.27, 12.666], [2.436, 3.173, 10.502], [0.834, 7.682, 10.03], [7.239, 2.052, 12.368], [8.316, 8.021, 11.638], [4.112, 3.984, 8.585], [5.928, 7.349, 8.533], [10.37, 1.303, 6.186], [7.678, 7.325, 12.901], [9.087, 10.278, 9.474], [1.483, 3.366, 7.878], [7.973, 10.0, 14.379], [4.309, 10.225, 11.116], [7.451, 9.356, 11.395], [3.694, 6.249, 13.868], [8.346, 4.826, 5.407], [7.223, 9.982, 17.447], [3.745, 5.918, 21.575], [10.744, 0.667, 21.572], [8.922, 9.801, 19.376], [7.244, 8.445, 21.385], [5.446, 4.593, 19.386], [7.197, 1.983, 17.921], [3.738, 8.607, 19.28], [5.45, 7.275, 19.625], [2.007, 2.034, 19.744], [3.731, 7.23, 17.617], [10.745, 4.444, 22.961], [2.573, 2.089, 15.423], [8.993, 3.15, 23.332], [9.002, 4.581, 19.539], [1.994, 1.781, 21.855], [10.796, 10.051, 17.709], [5.494, 8.403, 23.341], [3.745, 4.442, 22.958], [4.336, 3.824, 14.641], [5.496, 1.78, 21.855], [5.808, 5.781, 15.621], [2.086, 7.272, 19.679], [9.037, 2.052, 19.685], [3.743, 3.191, 21.372], [9.054, 0.82, 17.944], [5.446, 2.063, 19.726], [1.998, 5.59, 23.392], [3.744, 0.664, 21.569], [8.994, 7.036, 21.872], [1.994, 3.15, 23.326], [10.64, 4.707, 17.662], [1.938, 6.004, 17.977], [8.995, 10.847, 23.389], [10.745, 5.92, 21.58], [7.218, 8.663, 19.194], [10.744, 9.7, 22.968], [1.954, 0.737, 18.125], [5.99, 5.287, 13.142], [5.495, 3.149, 23.327], [10.737, 3.195, 21.374], [8.94, 6.015, 18.048], [5.495, 5.589, 23.391], [10.712, 8.688, 19.24], [10.736, 8.447, 21.386], [8.992, 8.404, 23.347], [2.031, 9.818, 19.559], [7.243, 3.193, 21.372], [8.986, 5.037, 13.357], [8.994, 1.783, 21.858], [7.246, 3.442, 19.279], [5.497, 7.032, 21.869], [7.246, 4.442, 22.96], [8.961, 7.319, 19.702], [5.451, 9.824, 19.331], [1.859, 5.286, 15.894], [5.512, 0.851, 17.968], [3.745, 9.698, 22.964], [7.247, 5.918, 21.577], [1.996, 10.845, 23.386], [10.718, 3.398, 19.283], [5.494, 10.845, 23.387], [1.992, 8.404, 23.339], [8.996, 5.591, 23.393], [5.614, 5.941, 17.837], [3.768, 3.388, 19.275], [7.245, 9.698, 22.967], [2.012, 4.567, 19.378], [1.995, 7.033, 21.869], [7.246, 0.665, 21.572], [3.742, 8.443, 21.384], [7.241, 7.265, 17.742], [0.284, 7.219, 17.856], [3.555, 9.875, 17.487], [10.565, 4.817, 15.752], [7.776, 6.114, 14.373], [4.476, 1.713, 14.373], [8.94, 1.263, 16.018], [7.282, 4.76, 17.709], [0.21, 3.258, 14.819], [9.137, 5.942, 15.92], [3.781, 4.599, 17.475], [3.681, 8.791, 13.093], [9.691, 3.466, 13.31], [5.481, 8.498, 15.522], [1.334, 1.732, 14.075], [3.83, 8.553, 16.186], [6.652, 9.848, 15.614], [0.35, 2.034, 17.821], [2.978, 3.816, 15.964], [5.466, 0.839, 15.836], [8.462, 2.004, 13.517]]}, "run_times": ["melt and quench of 2 cells with the learned potential PET-MAD, 64 runs (164 atoms): 2,055 to 5,384 s each on 4 vCPUs (AMD EPYC, Intel Xeon).", "r²SCAN relaxation, 128 runs (164 atoms): 103 to 858 s each on 16 vCPUs (AMD EPYC, Intel Xeon).", "HSE06 single point, 4 runs (164 atoms): 388 to 704 s each on 16 vCPUs (AMD EPYC, Intel Xeon)."]}